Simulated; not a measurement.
{"formula": "SrAuZn2Sn", "space_group": "Imm2", "property": "Bader charges", "method": {"name": "r²SCAN, with Bader's analysis of the density", "program": "our DFT code", "known_error": "In our tests on over 100 crystals, our DFT code's and VASP's mean charges of an element differed by 0.01 e in the median, and by about 0.3 e at most, in perchlorates, where our DFT code's match a calculation with all the electrons."}, "notes": ["Sites are numbered by element in the order of the structure's list, and are given only where an element's atoms differ by 0.05 e or more.", "A Bader charge is not an oxidation state: in a salt it's usually smaller, and in an alloy it also counts how the atoms share the space.", "Our own script averages the atoms' charges, and gives any maximum of the density on a bond between two like atoms of a non-metal or metalloid to those atoms.", "Electrons between the atoms, as in an electride, count as an atom's unless the density has a maximum there.", "The values leave out spin–orbit coupling.", "The remaining notes are on the crystal's structure and ground state.", "r²SCAN puts grey tin, the reference for Sn, about 0.1 eV per atom too far below white tin, the metal (against the real difference in Mehl et al., arXiv:2010.07168). So a metal's formation energy can be about 0.1 eV too high for each Sn atom, as our fit to measured intermetallics also finds, with a wide scatter. That changes its energy above the hull only where elemental Sn is a competing phase."], "structure": {"cell": {"a": 4.356, "b": 4.434, "c": 11.575}, "sites": [["Sr", "2a", 0, 0, 0], ["Au", "2a", 0, 0, 0.3932], ["Zn", "2a", 0, 0, 0.614], ["Zn", "2b", 0, 0.5, 0.7468], ["Sn", "2b", 0, 0.5, 0.2496]], "relaxed_in": "r²SCAN", "starting_structure": "a calculated one from the Alexandria database"}, "values": {"mean_charges_e": {"Sr": 1.42, "Au": -1.18, "Zn": -0.08, "Sn": -0.07}, "charges_of_unlike_sites_e": {"Zn1": -0.22, "Zn2": 0.05}, "mean_basin_volumes_Å3": {"Sr": 19.4, "Au": 28.9, "Zn": 18.8, "Sn": 25.8}}, "ground_state": {"method": "r²SCAN", "program": "our DFT code", "energy_above_hull_meV_per_atom": 59, "magnetic_order": "none"}, "run_times": {"this_property": ["Our DFT code, r²SCAN single point with Bader charges (5 atoms, 864 k-points): 31 s on 4 vCPUs (AMD EPYC)."]}}